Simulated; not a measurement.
{"formula": "BiCuOSe", "space_group": "P4/nmm", "property": "point defect", "of": {"defect": "Cu on Bi's site"}, "method": {"name": "HSE06 supercell at one k-point, with the atoms held where r²SCAN left them after a search in PBEsol, and corrected for its size", "program": "VASP 6.6.1, with our DFT code for the band gap and the permittivities, and pydefect 0.10.1 for the correction"}, "notes": ["Charges from 0 to −4 were calculated, in a supercell of 64 atoms whose images lie 11.1 Å apart. There, at one mean-value k-point, away from Γ, VASP relaxed 13 defect structures with PBEsol, and then, with r²SCAN, the best at each charge that the defect held. A relaxation stops, often at its first step in the second functional, once it is predicted to gain under 4 meV more in the first or 8 meV in the second, and that gain is counted. One that runs out of steps may have up to 50 meV left. The size correction (after Kumagai and Oba) uses a static permittivity of 40 to 136 by axis.", "The remaining notes are on the crystal's structure and ground state.", "The ground state's two gaps alone don't show whether spin–orbit coupling has inverted the bands.", "r²SCAN puts Cu's and Ag's filled d levels too high, so such a compound's gap is typically 0.6 to 1.1 eV too narrow, and can close.", "With spin–orbit coupling a gap in r²SCAN is usually too narrow, unless the bands are inverted, so it needn't be nearer the real one than the gap without."], "caution": "Some of these results are doubtful; see the notes after them.", "values": {}, "structure": {"origin_choice": 2, "cell": {"a": 3.916, "c": 9.035}, "sites": [["Bi", "2c", 0.25, 0.25, 0.3612], ["Cu", "2a", 0.75, 0.25, 0], ["O", "2b", 0.75, 0.25, 0.5], ["Se", "2c", 0.25, 0.25, 0.8276]], "relaxed_in": "r²SCAN", "starting_structure": "a calculated one from the Materials Project"}, "ground_state": {"method": "r²SCAN", "program": "our DFT code", "energy_above_hull_meV_per_atom": 0, "magnetic_order": "none"}, "notes_on_the_results": {"notes": ["VASP then ran HSE06 on four of the defect's structures and on the perfect cell, with the atoms held. Those are the states that were stable in r²SCAN or might become so, with any other spin that lay lowest in PBEsol but that neither of the two could hold, and the hybrid hasn't tested any other charge. The valence-band top is the perfect cell's highest level, moved by r²SCAN's step from its k-point to the true top, and the gap of 1.1 eV is HSE06's by our DFT code. These values leave out spin–orbit coupling, which narrows the ground state's gap by 0.35 eV.", "Its levels in HSE06 aren't settled, since not every run finished soundly.", "Counting from the valence-band top, the study from r²SCAN's energies, in the same gap, has (0/−1) not settled; (−1/−2) at 0.76 eV.", "These further numbers aren't settled. By HSE06's own states, at −1 and −2, (−1/−2) lies 0.37 eV below the conduction-band bottom."], "on_the_method": {"known_error": "This sort of defect wasn't checked systematically, but donors' levels deeper than 0.1 eV were 0.3 eV from measured ones on average, and anion vacancies' 0.5 eV."}}, "run_times": {"this_property": ["Our DFT code, r²SCAN single point (8 atoms, 64 k-points): 7 s on 4 vCPUs (Intel Xeon).", "Our DFT code, r²SCAN single point (8 atoms, 256 k-points): 6 s on 4 vCPUs (Intel Xeon).", "Our DFT code, HSE06 single point with band energies (8 atoms, 147 k-points, bands at 6 k-points): 1.7 min on 16 vCPUs (Intel Xeon).", "Our DFT code, r²SCAN single point with band energies (8 atoms, 128 k-points, bands at 4 k-points): 8 s on 4 vCPUs (Intel Xeon).", "Our DFT code, r²SCAN DFPT Γ-point phonons, permittivity and Born charges with their ground state (8 atoms, 256 k-points, 1,014-point k-mesh for the density and further k-points of its own for the field's response): 2.1 min on 4 vCPUs (AMD EPYC 9R45).", "Our DFT code, r²SCAN DFPT Γ-point phonons with their ground state (8 atoms, 1,152 k-points): 6 s on one H100 GPU.", "pydefect, finite-size charge corrections, 23 runs: 1 to 5 s each on 4 vCPUs (AMD EPYC), summing to 66 s.", "Its runs, timed or not, include those on the perfect crystal, and the semilocal search for the defect's structures."]}}